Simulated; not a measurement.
{"formula": "Pb10ZnCr6Si2O32F2", "space_group": "P-1", "property": "Bader charges", "method": {"name": "r²SCAN, with Bader's analysis of the density", "program": "our DFT code", "known_error": "In our tests on over 100 crystals, our DFT code's and VASP's mean charges of an element differed by 0.01 e in the median, and by about 0.3 e at most, in perchlorates, where our DFT code's match a calculation with all the electrons."}, "notes": ["Sites are numbered by element in the order of the structure's list, and are given only where an element's atoms differ by 0.05 e or more.", "A Bader charge is not an oxidation state: in a salt it's usually smaller, and in an alloy it also counts how the atoms share the space.", "Our own script averages the atoms' charges, and gives any maximum of the density on a bond between two like atoms of a non-metal or metalloid to those atoms.", "The values leave out spin–orbit coupling.", "The remaining notes are on the crystal's structure and ground state.", "The gap in r²SCAN is typically 20 to 30% too narrow, by our tests."], "structure": {"cell": {"a": 9.569, "b": 9.891, "c": 10.008, "alpha": 65.33, "beta": 71.23, "gamma": 69.32}, "sites": [["Pb", "2i", 0.1254, 0.2552, 0.3469], ["Pb", "2i", 0.1583, 0.6521, 0.9342], ["Pb", "2i", 0.2659, 0.4667, 0.5767], ["Pb", "2i", 0.3276, 0.036, 0.7045], ["Pb", "2i", 0.3579, 0.7588, 0.1715], ["Zn", "1a", 0, 0, 0], ["Cr", "2i", 0.2423, 0.8433, 0.4861], ["Cr", "2i", 0.2631, 0.1656, 0.0104], ["Cr", "2i", 0.458, 0.3556, 0.2174], ["Si", "2i", 0.0258, 0.663, 0.2902], ["O", "2i", 0.0102, 0.4902, 0.7043], ["O", "2i", 0.0707, 0.7716, 0.1144], ["O", "2i", 0.1133, 0.2838, 0.0809], ["O", "2i", 0.1353, 0.2577, 0.6165], ["O", "2i", 0.1331, 0.9445, 0.3669], ["O", "2i", 0.1522, 0.7244, 0.6379], ["O", "2i", 0.1728, 0.6222, 0.3607], ["O", "2i", 0.2104, 0.034, 0.9865], ["O", "2i", 0.2923, 0.9621, 0.5261], ["O", "2i", 0.3087, 0.4256, 0.1401], ["O", "2i", 0.3497, 0.2613, 0.8459], ["O", "2i", 0.3932, 0.7357, 0.8834], ["O", "2i", 0.3804, 0.0776, 0.1232], ["O", "2i", 0.3941, 0.7327, 0.4107], ["O", "2i", 0.413, 0.2333, 0.3835], ["O", "2i", 0.4923, 0.5078, 0.7701], ["F", "2i", 0.1155, 0.9296, 0.8182]], "relaxed_in": "r²SCAN", "starting_structure": "a calculated one from the Materials Project"}, "values": {"mean_charges_e": {"Pb": 1.53, "Zn": 1.47, "Cr": 2.17, "Si": 3.3, "O": -1.09, "F": -0.76}, "charges_of_unlike_sites_e": {"Pb1": 1.55, "Pb2": 1.54, "Pb3": 1.48, "Pb4": 1.55, "Pb5": 1.55, "O1": -1.5, "O2": -1.5, "O3": -1.0, "O4": -1.51, "O5": -0.83, "O6": -1.03, "O7": -1.52, "O8": -1.03, "O9": -0.95, "O10": -0.95, "O11": -0.94, "O12": -1.01, "O13": -0.86, "O14": -0.97, "O15": -0.91, "O16": -0.95}, "mean_basin_volumes_Å3": {"Pb": 21.7, "Zn": 8.6, "Cr": 7.1, "Si": 2.9, "O": 15.2, "F": 13.2}}, "ground_state": {"method": "r²SCAN", "program": "our DFT code", "energy_above_hull_meV_per_atom": 4, "magnetic_order": "none"}, "run_times": {"this_property": ["Our DFT code, r²SCAN single point with Bader charges (53 atoms, 60 k-points): 92 s on 16 vCPUs (Intel Xeon)."]}}